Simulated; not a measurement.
{"formula": "CaYMg2", "space_group": "P4/mmm", "property": "Bader charges", "method": {"name": "r²SCAN, with Bader's analysis of the density", "program": "our DFT code", "known_error": "In our tests on over 100 crystals, our DFT code's and VASP's mean charges of an element differed by 0.01 e in the median, and by about 0.3 e at most, in perchlorates, where our DFT code's match a calculation with all the electrons."}, "notes": ["A Bader charge is not an oxidation state: in a salt it's usually smaller, and in an alloy it also counts how the atoms share the space.", "Our own script averages the atoms' charges, and gives any maximum of the density on a bond between two like atoms of a non-metal or metalloid to those atoms.", "Electrons between the atoms, as in an electride, count as an atom's unless the density has a maximum there."], "caution": "The crystal's structure or ground state is in some doubt; see the notes after the results.", "structure": {"cell": {"a": 5.523, "c": 3.837}, "sites": [["Ca", "1a", 0, 0, 0], ["Y", "1c", 0.5, 0.5, 0], ["Mg", "2e", 0, 0.5, 0.5]], "relaxed_in": "r²SCAN", "starting_structure": "a calculated one from the Alexandria database"}, "values": {"mean_charges_e": {"Ca": 1.21, "Y": 0.95, "Mg": -1.08}, "mean_basin_volumes_Å3": {"Ca": 17.3, "Y": 25.9, "Mg": 36.9}}, "ground_state": {"method": "r²SCAN", "program": "our DFT code", "energy_above_hull_meV_per_atom": 12, "magnetic_order": "none"}, "notes_on_the_results": {"notes": ["The remaining notes are on the crystal's structure and ground state.", "Learned potentials relaxed some other structures of this formula and put them higher, and DFT didn't calculate them, so one may still be lower."]}, "run_times": {"this_property": ["Our DFT code, r²SCAN single point with Bader charges (4 atoms, 1,782 k-points): 14 s on 4 vCPUs (AMD EPYC)."]}}